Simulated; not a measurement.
{"material": "monolayer ZrSe₂ on Ni(100)", "family": "contacts to monolayer semiconductors", "design": {"channel": "ZrSe2", "contact": "Ni", "face": "(100)"}, "system": "monolayer ZrSe₂ on Ni(100)", "channel": "ZrSe₂", "contact": "Ni", "contact_structure": "fcc", "contact_face": "(100)", "method": "One unstrained sheet on a slab of the contact, relaxed in r²SCAN+rVV10 by our DFT code, with 0.1 eV of Gaussian smearing, from a structure that the learned potential PET-MAD had chosen and relaxed. The free sheet's HSE06 band edges, with spin–orbit shifts from r²SCAN in VASP, are placed by the electrostatic potential at the sheet's innermost atoms. The values are the cells' weighted mean.", "check_against_measurements": {"summary": "Against published spectra of 18 monolayers on clean conductors (such as those of Bruix et al.), hole barriers were 0.20 eV off (root mean square, and 0.64 at worst), and the change from one channel to another 0.13 eV off, while three monolayer transistors' electron barriers (Xing et al. and Liu et al.) were 0.16 to 0.63 eV under the calculated ones. The change from one contact to another is much less sure: in those spectra it was 0.23 eV off, no better than predicting no change (0.20), and in devices, mostly of thicker flakes that were calculated as one sheet, it was 0.34 eV off against 0.42, a gain that rests on one laboratory's series, with only 5 of 14 large calculated changes measured at half their size or more. One more measured contact gave no result, as its relaxation didn't settle. A later comparison, with one spectrum each of MoSSe, WSSe, PtTe₂, phosphorene, arsenene and PbI₂ (such as that of Sakano et al.), was worse: their hole barriers were 0.38 eV off (0.73 for phosphorene), and a change of channel 0.41 eV, against 0.73 for predicting none. Beyond those, only the dichalcogenides of Mo and W, PtSe₂, InSe and GaSe were compared. The other properties, the metallic compounds and most of the other contacts weren't.", "properties": {"electron barrier": {"bar": "missed, with an error of 0.23 eV in a change of contact in spectra, against 0.20 for predicting no change, though it met the bar in devices and, over all the spectra, for a change of channel", "least_change_taken_as_resolved": "0.45 eV"}, "hole barrier": {"bar": "missed, with an error of 0.23 eV in a change of contact in spectra, against 0.20 for predicting no change, though it met the bar in devices and, over all the spectra, for a change of channel", "least_change_taken_as_resolved": "0.45 eV"}}, "failed": {"a barrier's change between two contacts, against spectra": "an error in a change of 0.23 eV, against a bar of 0.40 and 0.20 for predicting no change, though it beat that against devices"}}, "limits": "This is an ideal, clean and static contact to an undoped sheet, unlike a metal that is evaporated straight onto one. The free sheet's edges are moved rigidly, which leaves out the contact's screening of the gap and the mixing of their states. Barriers read from transistors can be far lower. Only pure Fe, Co and Ni have spin, and no charge density wave is looked for. The sheet can shift one thin slab's work function by up to about 0.3 eV.", "caution": "Some of these results are doubtful; see the notes after them.", "definitions": "The electron barrier is the sheet's conduction edge less the Fermi level, and the hole barrier the Fermi level less its valence edge. The spacing is between the two facing planes of atoms. The work of separation parts the two without letting either relax.", "free_sheet": {"structure": "1T", "lattice_A": [3.792, 3.792], "ionisation_energy_eV": 6.015, "electron_affinity_eV": 4.972}, "values": {"electron_barrier_eV": 0.31, "hole_barrier_eV": 0.732, "work_function_of_slab_underside_eV": 5.109, "vacuum_level_change_on_adding_sheet_eV": -0.061, "rigid_work_of_separation_J_per_m2": 1.459, "spacing_between_outer_planes_A": 2.069}, "cells": [{"contact_thickness": "5 planes", "contact_strains": [0.0028, -0.0351], "area_A2": 87.18, "weight": 0.5, "values": {"electron_barrier_eV": 0.303, "hole_barrier_eV": 0.739, "work_function_of_slab_underside_eV": 5.111, "vacuum_level_change_on_adding_sheet_eV": -0.068, "rigid_work_of_separation_J_per_m2": 1.458, "spacing_between_outer_planes_A": 2.07}, "largest_force_eV_per_A": 0.025, "structure_from_learned_potential": {"cell_A": [[-1.896, 9.853, 0.0], [-7.585, -6.568, 0.0], [0.0, 0.0, 26.223]], "symbols": ["Zr", "Se", "Se", "Zr", "Se", "Se", "Zr", "Se", "Se", "Zr", "Se", "Se", "Zr", "Se", "Se", "Zr", "Se", "Se", "Zr", "Se", "Se", "Ni", "Ni", "Ni", "Ni", "Ni", "Ni", "Ni", "Ni", "Ni", "Ni", "Ni", "Ni", "Ni", "Ni", "Ni", "Ni", "Ni", "Ni", "Ni", "Ni", "Ni", "Ni", "Ni", "Ni", "Ni", "Ni", "Ni", "Ni", "Ni", "Ni", "Ni", "Ni", "Ni", "Ni", "Ni", "Ni", "Ni", "Ni", "Ni", "Ni", "Ni", "Ni", "Ni", "Ni", "Ni", "Ni", "Ni", "Ni", "Ni", "Ni", "Ni", "Ni", "Ni", "Ni", "Ni", "Ni", "Ni", "Ni", "Ni", "Ni", "Ni", "Ni", "Ni", "Ni", "Ni", "Ni", "Ni", "Ni", "Ni", "Ni", "Ni", "Ni", "Ni", "Ni", "Ni"], "positions_A": [[-14.77, 0.405, 17.638], [-14.883, 2.623, 19.114], [-12.952, 1.492, 15.93], [-16.726, 3.701, 17.407], [-16.7, 5.808, 19.107], [-14.677, 4.851, 15.99], [-12.905, 3.65, 17.664], [-12.935, 5.862, 19.222], [-10.999, 4.801, 16.097], [-14.811, 6.98, 17.638], [-14.741, 9.194, 19.148], [-12.935, 8.066, 16.022], [-9.096, 3.67, 17.598], [-9.095, 5.85, 19.177], [-7.192, 4.781, 15.998], [-11.044, 6.976, 17.701], [-10.981, 9.246, 19.09], [-9.159, 7.921, 16.035], [-12.888, 10.305, 17.517], [-12.876, 12.42, 19.162], [-11.045, 11.437, 15.737], [-0.009, 0.026, 14.042], [-0.622, 3.29, 14.054], [-2.046, 1.333, 13.94], [-3.404, -0.617, 13.97], [-4.769, -2.636, 14.032], [-6.209, -4.576, 13.955], [-1.26, 6.544, 13.993], [-2.624, 4.56, 13.944], [-4.092, 2.626, 14.011], [-5.456, 0.626, 13.957], [-6.805, -1.299, 13.944], [-3.299, 7.876, 14.045], [-4.634, 5.888, 14.008], [-6.086, 3.951, 14.016], [-7.456, 1.958, 14.002], [-7.774, 3.613, 12.238], [-6.51, -2.956, 12.238], [-0.316, 1.642, 12.238], [-1.706, -0.328, 12.238], [-3.097, -2.299, 12.238], [-6.384, 5.583, 12.238], [-7.142, 0.328, 12.238], [-0.948, 4.926, 12.238], [-2.339, 2.956, 12.238], [-3.729, 0.985, 12.238], [-5.12, -0.985, 12.238], [-9.165, 1.642, 12.238], [-2.971, 6.24, 12.238], [-4.361, 4.27, 12.238], [-5.752, 2.299, 12.238], [-6.068, 3.941, 10.474], [-4.804, -2.627, 10.474], [-6.194, -4.598, 10.474], [0.0, 0.0, 10.474], [-3.287, 7.882, 10.474], [-4.677, 5.912, 10.474], [-5.436, 0.657, 10.474], [-6.826, -1.314, 10.474], [-0.632, 3.284, 10.474], [-2.023, 1.314, 10.474], [-3.413, -0.657, 10.474], [-7.458, 1.97, 10.474], [-1.264, 6.568, 10.474], [-2.655, 4.598, 10.474], [-4.045, 2.627, 10.474], [-4.361, 4.27, 8.708], [-3.097, -2.299, 8.708], [-6.384, 5.583, 8.708], [-7.774, 3.613, 8.708], [-1.58, 8.211, 8.708], [-2.971, 6.24, 8.708], [-3.729, 0.985, 8.708], [-5.12, -0.985, 8.708], [-6.51, -2.956, 8.708], [-0.316, 1.642, 8.708], [-1.706, -0.328, 8.708], [-5.752, 2.299, 8.708], [-7.142, 0.328, 8.708], [-0.948, 4.926, 8.708], [-2.339, 2.956, 8.708], [-2.655, 4.598, 7.0], [-3.287, 7.882, 7.0], [-4.677, 5.912, 7.0], [-6.068, 3.941, 7.0], [-7.458, 1.97, 7.0], [-1.264, 6.568, 7.0], [-2.023, 1.314, 7.0], [-3.413, -0.657, 7.0], [-4.804, -2.627, 7.0], [-6.194, -4.598, 7.0], [0.0, 0.0, 7.0], [-4.045, 2.627, 7.0], [-5.436, 0.657, 7.0], [-6.826, -1.314, 7.0], [-0.632, 3.284, 7.0]]}, "structure_after_dft": {"cell_A": [[-1.896, 9.853, 0.0], [-7.585, -6.568, 0.0], [0.0, 0.0, 26.223]], "symbols": ["Zr", "Se", "Se", "Zr", "Se", "Se", "Zr", "Se", "Se", "Zr", "Se", "Se", "Zr", "Se", "Se", "Zr", "Se", "Se", "Zr", "Se", "Se", "Ni", "Ni", "Ni", "Ni", "Ni", "Ni", "Ni", "Ni", "Ni", "Ni", "Ni", "Ni", "Ni", "Ni", "Ni", "Ni", "Ni", "Ni", "Ni", "Ni", "Ni", "Ni", "Ni", "Ni", "Ni", "Ni", "Ni", "Ni", "Ni", "Ni", "Ni", "Ni", "Ni", "Ni", "Ni", "Ni", "Ni", "Ni", "Ni", "Ni", "Ni", "Ni", "Ni", "Ni", "Ni", "Ni", "Ni", "Ni", "Ni", "Ni", "Ni", "Ni", "Ni", "Ni", "Ni", "Ni", "Ni", "Ni", "Ni", "Ni", "Ni", "Ni", "Ni", "Ni", "Ni", "Ni", "Ni", "Ni", "Ni", "Ni", "Ni", "Ni", "Ni", "Ni", "Ni"], "positions_A": [[-14.75, 0.394, 17.741], [-14.894, 2.615, 19.184], [-12.949, 1.485, 16.006], [-16.725, 3.676, 17.425], [-16.699, 5.773, 19.161], [-14.656, 4.82, 16.067], [-12.897, 3.636, 17.775], [-12.938, 5.85, 19.306], [-11.019, 4.795, 16.173], [-14.814, 6.959, 17.727], [-14.728, 9.162, 19.226], [-12.883, 8.0, 16.109], [-9.103, 3.662, 17.69], [-9.071, 5.831, 19.282], [-7.192, 4.773, 16.072], [-11.002, 6.945, 17.83], [-10.966, 9.238, 19.152], [-9.133, 7.882, 16.103], [-12.888, 10.261, 17.576], [-12.865, 12.38, 19.232], [-11.066, 11.45, 15.825], [-0.007, 0.017, 14.008], [-0.632, 3.289, 14.01], [-2.031, 1.32, 13.961], [-3.408, -0.617, 13.971], [-4.795, -2.631, 14.011], [-6.206, -4.589, 13.951], [-1.254, 6.544, 13.976], [-2.642, 4.586, 13.952], [-4.054, 2.628, 13.977], [-5.458, 0.639, 13.968], [-6.811, -1.294, 13.967], [-3.31, 7.869, 14.032], [-4.664, 5.892, 13.951], [-6.077, 3.948, 14.0], [-7.451, 1.958, 13.967], [-7.774, 3.613, 12.237], [-6.51, -2.956, 12.237], [-0.316, 1.642, 12.237], [-1.706, -0.328, 12.237], [-3.097, -2.299, 12.237], [-6.384, 5.583, 12.237], [-7.142, 0.328, 12.237], [-0.948, 4.926, 12.237], [-2.339, 2.956, 12.237], [-3.729, 0.985, 12.237], [-5.12, -0.985, 12.237], [-9.165, 1.642, 12.237], [-2.971, 6.24, 12.237], [-4.361, 4.27, 12.237], [-5.752, 2.299, 12.237], [-6.068, 3.941, 10.466], [-4.804, -2.627, 10.466], [-6.194, -4.598, 10.466], [0.0, 0.0, 10.466], [-3.287, 7.882, 10.466], [-4.677, 5.912, 10.466], [-5.436, 0.657, 10.466], [-6.826, -1.314, 10.466], [-0.632, 3.284, 10.466], [-2.023, 1.314, 10.466], [-3.413, -0.657, 10.466], [-7.458, 1.97, 10.466], [-1.264, 6.568, 10.466], [-2.655, 4.598, 10.466], [-4.045, 2.627, 10.466], [-4.361, 4.27, 8.679], [-3.097, -2.299, 8.679], [-6.384, 5.583, 8.679], [-7.774, 3.613, 8.679], [-1.58, 8.211, 8.679], [-2.971, 6.24, 8.679], [-3.729, 0.985, 8.679], [-5.12, -0.985, 8.679], [-6.51, -2.956, 8.679], [-0.316, 1.642, 8.679], [-1.706, -0.328, 8.679], [-5.752, 2.299, 8.679], [-7.142, 0.328, 8.679], [-0.948, 4.926, 8.679], [-2.339, 2.956, 8.679], [-2.655, 4.598, 6.969], [-3.287, 7.882, 6.969], [-4.677, 5.912, 6.969], [-6.068, 3.941, 6.969], [-7.458, 1.97, 6.969], [-1.264, 6.568, 6.969], [-2.023, 1.314, 6.969], [-3.413, -0.657, 6.969], [-4.804, -2.627, 6.969], [-6.194, -4.598, 6.969], [0.0, 0.0, 6.969], [-4.045, 2.627, 6.969], [-5.436, 0.657, 6.969], [-6.826, -1.314, 6.969], [-0.632, 3.284, 6.969]]}}, {"contact_thickness": "6 planes", "contact_strains": [0.0028, -0.0351], "area_A2": 87.18, "weight": 0.5, "values": {"electron_barrier_eV": 0.317, "hole_barrier_eV": 0.725, "work_function_of_slab_underside_eV": 5.107, "vacuum_level_change_on_adding_sheet_eV": -0.054, "rigid_work_of_separation_J_per_m2": 1.459, "spacing_between_outer_planes_A": 2.068}, "largest_force_eV_per_A": 0.024, "structure_from_learned_potential": {"cell_A": [[-1.896, 9.853, 0.0], [-7.585, -6.568, 0.0], [0.0, 0.0, 27.996]], "symbols": ["Zr", "Se", "Se", "Zr", "Se", "Se", "Zr", "Se", "Se", "Zr", "Se", "Se", "Zr", "Se", "Se", "Zr", "Se", "Se", "Zr", "Se", "Se", "Ni", "Ni", "Ni", "Ni", "Ni", "Ni", "Ni", "Ni", "Ni", "Ni", "Ni", "Ni", "Ni", "Ni", "Ni", "Ni", "Ni", "Ni", "Ni", "Ni", "Ni", "Ni", "Ni", "Ni", "Ni", "Ni", "Ni", "Ni", "Ni", "Ni", "Ni", "Ni", "Ni", "Ni", "Ni", "Ni", "Ni", "Ni", "Ni", "Ni", "Ni", "Ni", "Ni", "Ni", "Ni", "Ni", "Ni", "Ni", "Ni", "Ni", "Ni", "Ni", "Ni", "Ni", "Ni", "Ni", "Ni", "Ni", "Ni", "Ni", "Ni", "Ni", "Ni", "Ni", "Ni", "Ni", "Ni", "Ni", "Ni", "Ni", "Ni", "Ni", "Ni", "Ni", "Ni", "Ni", "Ni", "Ni", "Ni", "Ni", "Ni", "Ni", "Ni", "Ni", "Ni", "Ni", "Ni", "Ni", "Ni", "Ni"], "positions_A": [[-11.528, -0.918, 19.408], [-11.454, 1.299, 20.907], [-9.648, 0.159, 17.791], [-13.377, 2.359, 19.393], [-13.497, 4.571, 20.88], [-11.559, 3.453, 17.691], [-9.6, 2.406, 19.272], [-9.59, 4.515, 20.928], [-7.754, 3.545, 17.501], [-11.517, 5.605, 19.439], [-11.547, 7.817, 20.996], [-9.616, 6.754, 17.871], [-5.854, 2.367, 19.171], [-5.831, 4.474, 20.874], [-3.804, 3.52, 17.762], [-7.708, 5.623, 19.365], [-7.699, 7.804, 20.941], [-5.803, 6.73, 17.762], [-9.653, 8.93, 19.476], [-9.592, 11.203, 20.855], [-7.775, 9.871, 17.797], [-0.012, -0.007, 15.813], [-0.652, 3.306, 15.706], [-2.012, 1.354, 15.734], [-3.379, -0.665, 15.798], [-4.818, -2.605, 15.721], [-6.202, -4.574, 15.805], [-1.236, 6.53, 15.708], [-2.701, 4.595, 15.776], [-4.065, 2.596, 15.721], [-5.414, 0.673, 15.711], [-6.815, -1.305, 15.816], [-3.246, 7.858, 15.771], [-4.696, 5.92, 15.778], [-6.066, 3.926, 15.764], [-7.455, 1.942, 15.758], [-7.774, 3.613, 14.004], [-6.51, -2.956, 14.004], [-0.316, 1.642, 14.004], [-1.706, -0.328, 14.004], [-3.097, -2.299, 14.004], [-6.384, 5.583, 14.004], [-7.142, 0.328, 14.004], [-0.948, 4.926, 14.004], [-2.339, 2.956, 14.004], [-3.729, 0.985, 14.004], [-5.12, -0.985, 14.004], [-9.165, 1.642, 14.004], [-2.971, 6.24, 14.004], [-4.361, 4.27, 14.004], [-5.752, 2.299, 14.004], [-6.068, 3.941, 12.238], [-4.804, -2.627, 12.238], [-6.194, -4.598, 12.238], [0.0, 0.0, 12.238], [-3.287, 7.882, 12.238], [-4.677, 5.912, 12.238], [-5.436, 0.657, 12.238], [-6.826, -1.314, 12.238], [-0.632, 3.284, 12.238], [-2.023, 1.314, 12.238], [-3.413, -0.657, 12.238], [-7.458, 1.97, 12.238], [-1.264, 6.568, 12.238], [-2.655, 4.598, 12.238], [-4.045, 2.627, 12.238], [-4.361, 4.27, 10.474], [-3.097, -2.299, 10.474], [-6.384, 5.583, 10.474], [-7.774, 3.613, 10.474], [-1.58, 8.211, 10.474], [-2.971, 6.24, 10.474], [-3.729, 0.985, 10.474], [-5.12, -0.985, 10.474], [-6.51, -2.956, 10.474], [-0.316, 1.642, 10.474], [-1.706, -0.328, 10.474], [-5.752, 2.299, 10.474], [-7.142, 0.328, 10.474], [-0.948, 4.926, 10.474], [-2.339, 2.956, 10.474], [-2.655, 4.598, 8.709], [-3.287, 7.882, 8.709], [-4.677, 5.912, 8.709], [-6.068, 3.941, 8.709], [-7.458, 1.97, 8.709], [-1.264, 6.568, 8.709], [-2.023, 1.314, 8.709], [-3.413, -0.657, 8.709], [-4.804, -2.627, 8.709], [-6.194, -4.598, 8.709], [0.0, 0.0, 8.709], [-4.045, 2.627, 8.709], [-5.436, 0.657, 8.709], [-6.826, -1.314, 8.709], [-0.632, 3.284, 8.709], [-0.948, 4.926, 7.0], [-1.58, 8.211, 7.0], [-2.971, 6.24, 7.0], [-4.361, 4.27, 7.0], [-5.752, 2.299, 7.0], [-7.142, 0.328, 7.0], [-0.316, 1.642, 7.0], [-1.706, -0.328, 7.0], [-3.097, -2.299, 7.0], [-6.384, 5.583, 7.0], [-7.774, 3.613, 7.0], [-2.339, 2.956, 7.0], [-3.729, 0.985, 7.0], [-5.12, -0.985, 7.0], [-6.51, -2.956, 7.0]]}, "structure_after_dft": {"cell_A": [[-1.896, 9.853, 0.0], [-7.585, -6.568, 0.0], [0.0, 0.0, 27.996]], "symbols": ["Zr", "Se", "Se", "Zr", "Se", "Se", "Zr", "Se", "Se", "Zr", "Se", "Se", "Zr", "Se", "Se", "Zr", "Se", "Se", "Zr", "Se", "Se", "Ni", "Ni", "Ni", "Ni", "Ni", "Ni", "Ni", "Ni", "Ni", "Ni", "Ni", "Ni", "Ni", "Ni", "Ni", "Ni", "Ni", "Ni", "Ni", "Ni", "Ni", "Ni", "Ni", "Ni", "Ni", "Ni", "Ni", "Ni", "Ni", "Ni", "Ni", "Ni", "Ni", "Ni", "Ni", "Ni", "Ni", "Ni", "Ni", "Ni", "Ni", "Ni", "Ni", "Ni", "Ni", "Ni", "Ni", "Ni", "Ni", "Ni", "Ni", "Ni", "Ni", "Ni", "Ni", "Ni", "Ni", "Ni", "Ni", "Ni", "Ni", "Ni", "Ni", "Ni", "Ni", "Ni", "Ni", "Ni", "Ni", "Ni", "Ni", "Ni", "Ni", "Ni", "Ni", "Ni", "Ni", "Ni", "Ni", "Ni", "Ni", "Ni", "Ni", "Ni", "Ni", "Ni", "Ni", "Ni", "Ni", "Ni"], "positions_A": [[-11.53, -0.932, 19.486], [-11.448, 1.268, 20.984], [-9.598, 0.106, 17.869], [-13.366, 2.351, 19.497], [-13.506, 4.568, 20.949], [-11.561, 3.448, 17.766], [-9.608, 2.367, 19.338], [-9.58, 4.484, 20.991], [-7.778, 3.553, 17.585], [-11.512, 5.594, 19.544], [-11.55, 7.808, 21.067], [-9.636, 6.751, 17.937], [-5.861, 2.354, 19.198], [-5.83, 4.45, 20.925], [-3.791, 3.489, 17.832], [-7.714, 5.621, 19.448], [-7.683, 7.788, 21.038], [-5.805, 6.729, 17.829], [-9.616, 8.904, 19.59], [-9.582, 11.194, 20.915], [-7.748, 9.848, 17.864], [-0.022, -0.013, 15.794], [-0.638, 3.293, 15.724], [-2.016, 1.351, 15.733], [-3.402, -0.66, 15.775], [-4.813, -2.618, 15.714], [-6.2, -4.583, 15.775], [-1.254, 6.555, 15.716], [-2.667, 4.598, 15.74], [-4.066, 2.61, 15.73], [-5.421, 0.674, 15.73], [-6.826, -1.309, 15.767], [-3.273, 7.863, 15.718], [-4.687, 5.919, 15.764], [-6.06, 3.928, 15.732], [-7.449, 1.946, 15.74], [-7.774, 3.613, 14.001], [-6.51, -2.956, 14.001], [-0.316, 1.642, 14.001], [-1.706, -0.328, 14.001], [-3.097, -2.299, 14.001], [-6.384, 5.583, 14.001], [-7.142, 0.328, 14.001], [-0.948, 4.926, 14.001], [-2.339, 2.956, 14.001], [-3.729, 0.985, 14.001], [-5.12, -0.985, 14.001], [-9.165, 1.642, 14.001], [-2.971, 6.24, 14.001], [-4.361, 4.27, 14.001], [-5.752, 2.299, 14.001], [-6.068, 3.941, 12.234], [-4.804, -2.627, 12.234], [-6.194, -4.598, 12.234], [0.0, 0.0, 12.234], [-3.287, 7.882, 12.234], [-4.677, 5.912, 12.234], [-5.436, 0.657, 12.234], [-6.826, -1.314, 12.234], [-0.632, 3.284, 12.234], [-2.023, 1.314, 12.234], [-3.413, -0.657, 12.234], [-7.458, 1.97, 12.234], [-1.264, 6.568, 12.234], [-2.655, 4.598, 12.234], [-4.045, 2.627, 12.234], [-4.361, 4.27, 10.465], [-3.097, -2.299, 10.465], [-6.384, 5.583, 10.465], [-7.774, 3.613, 10.465], [-1.58, 8.211, 10.465], [-2.971, 6.24, 10.465], [-3.729, 0.985, 10.465], [-5.12, -0.985, 10.465], [-6.51, -2.956, 10.465], [-0.316, 1.642, 10.465], [-1.706, -0.328, 10.465], [-5.752, 2.299, 10.465], [-7.142, 0.328, 10.465], [-0.948, 4.926, 10.465], [-2.339, 2.956, 10.465], [-2.655, 4.598, 8.683], [-3.287, 7.882, 8.683], [-4.677, 5.912, 8.683], [-6.068, 3.941, 8.683], [-7.458, 1.97, 8.683], [-1.264, 6.568, 8.683], [-2.023, 1.314, 8.683], [-3.413, -0.657, 8.683], [-4.804, -2.627, 8.683], [-6.194, -4.598, 8.683], [0.0, 0.0, 8.683], [-4.045, 2.627, 8.683], [-5.436, 0.657, 8.683], [-6.826, -1.314, 8.683], [-0.632, 3.284, 8.683], [-0.948, 4.926, 6.974], [-1.58, 8.211, 6.974], [-2.971, 6.24, 6.974], [-4.361, 4.27, 6.974], [-5.752, 2.299, 6.974], [-7.142, 0.328, 6.974], [-0.316, 1.642, 6.974], [-1.706, -0.328, 6.974], [-3.097, -2.299, 6.974], [-6.384, 5.583, 6.974], [-7.774, 3.613, 6.974], [-2.339, 2.956, 6.974], [-3.729, 0.985, 6.974], [-5.12, -0.985, 6.974], [-6.51, -2.956, 6.974]]}}], "notes_on_the_results": {"notes": ["the sheet is chemically bound, by over 1 J/m², so mixed states may lie in its gap, and the barriers only say where the free sheet's edges would lie"]}, "run_times": ["starting structure from the learned potential PET-MAD, 2 runs (96 to 111 atoms): 88 to 92 s each on 16 vCPUs (AMD EPYC).", "r²SCAN+rVV10 relaxation in our DFT code, 2 runs (96 to 111 atoms): 841 to 1,335 s each on 60 vCPUs (AMD EPYC).", "r²SCAN+rVV10 single point in our DFT code, 2 runs (96 to 111 atoms): 1,568 to 7,514 s each on 60 vCPUs (AMD EPYC).", "r²SCAN+rVV10 single points on the whole and its two parts in our DFT code, 2 runs (96 to 111 atoms): 930 to 1,389 s each on 60 vCPUs (AMD EPYC)."]}